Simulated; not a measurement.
{"formula": "Rb3BiPu2Se6", "space_group": "C2/m", "property": "band gap", "method": {"name": "HSE06, without phonons or spin–orbit coupling", "program": "dft", "known_error": "We have no test on such magnets, and in our tests on four magnetic dioxides of actinides HSE06 missed the measured gap by 0.3 eV on average."}, "notes": ["Whether the gap is direct is judged in the zone of the magnetic cell, which is 4 times as large as the crystal's primitive cell and folds its bands.", "Spin–orbit coupling, which is left out, may narrow this gap.", "In our tests on 266 insulators with bismuth, it took 0.45 eV off the gap in the median, and up to 1.7.", "HSE06 with spin–orbit coupling isn't set up here for magnets.", "The remaining notes are on the crystal's structure and ground state.", "A partly filled 5f shell has several states in r²SCAN, and a calculation can end in one that is up to 0.1 eV per atom above the lowest, with another gap and another ranking of the magnetic orders.", "r²SCAN puts the filled 5f levels of plutonium too high and the empty ones too low, so the real gap may be much wider than r²SCAN's.", "r²SCAN+rVV10 can choose the wrong magnetic order, or give one to a crystal that really has none."], "caution": "The crystal's structure or ground state is in some doubt; see the notes after the results.", "structure": {"cell": {"a": 7.481, "b": 12.956, "c": 8.243, "beta": 107.53}, "sites": [["Rb", "2a", 0, 0, 0], ["Rb", "4g", 0, 0.3349, 0], ["Bi", "2d", 0, 0.5, 0.5], ["Pu", "4h", 0, 0.1668, 0.5], ["Se", "4i", 0.2312, 0, 0.701], ["Se", "8j", 0.2351, 0.3325, 0.7015]], "relaxed_in": "r²SCAN+rVV10", "starting_structure": "a calculated one from the Alexandria database"}, "values": {"band_gap_eV": 2.67, "gap_type": "direct", "least_direct_gap_eV": 2.67, "band_gap_with_spin_orbit_eV": null}, "ground_state": {"method": "r²SCAN+rVV10", "program": "dft", "energy_above_hull_meV_per_atom": 0, "band_gap_eV": 0.89, "magnetic_order": "antiferromagnetic"}, "notes_on_the_results": {"notes": ["The remaining notes are on the crystal's structure and ground state.", "The ground state's moments on plutonium are the spins alone, without the orbital moments that spin–orbit coupling brings. The real moments on plutonium, and their order, may be quite different, or they may vanish.", "In its magnetic order, a distortion shifts atoms by up to 0.02 Å, which is averaged out in the structure that is given."]}, "run_times": {"this_property": ["HSE06 single point with band energies, 2 runs (48 atoms, 4 k-points, bands at 2 k-points, spin-polarised): 3.8 to 6.6 h each on 32 vCPUs (Intel Xeon).", "PBEsol+U single point, 2 runs (48 atoms, 3 k-points, spin-polarised): 32 s to 1.7 min each on 16 vCPUs (Intel Xeon).", "PBEsol+U search for the lowest filling of the orbitals (48 atoms, 3 k-points, spin-polarised, light settings): 4.9 min on 16 vCPUs (Intel Xeon).", "Together these used 336 vCPU-hours."]}}